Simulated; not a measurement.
{"formula": "Sr2NiTeO6", "space_group": "P2_1/c", "property": "relaxed structure and formation energy", "method": {"name": "r²SCAN+U (U = 2.4 eV on Ni)", "program": "dft", "known_error": "On oxides and halides with a U in our tests, it missed measured formation enthalpies by 0.03 eV per atom and volumes by 1% on average. Its competing phases and elements may have used any of our builds. Put on one zero, their energies agreed within 0.13 meV per atom in nine of ten, but about one magnetic run in fifty ended in another state."}, "notes": ["A learned potential took the relaxation's first steps, and DFT finished it. No distortion of lower symmetry was looked for, except any that an order of spins or orbitals brings, so the crystal may be unstable against one.", "The values with spin–orbit coupling rest on a further run, with no atom moved and the spins started along c. All the others leave it out.", "The hull is built from a list of measured and predicted phases of these elements, in the same method. Most of those were relaxed by a learned potential and then loosely by DFT, which in a few left the potential's cell as it was.", "The energies of the metals with a U, and of O₂, F₂ and Cl₂, each have a shift that is fitted to measured formation enthalpies.", "A label such as O1 counts that element's sites, in the structure's order.", "The formation energy is relative to fcc Sr (ferromagnetic in r²SCAN, unlike the real metal; the moments lower that metal by about 8 meV per Sr atom), Ni's fitted energy, trigonal Te and O₂'s fitted energy.", "Its gap is called direct or indirect in the zone of the magnetic cell, which is twice as large as the crystal's primitive cell and folds its bands.", "In our tests on oxides of divalent Mn or Ni, the gap in r²SCAN with a U was mostly too narrow, by up to 1.8 eV.", "r²SCAN+U can choose the wrong magnetic order, or give one to a crystal that really has none."], "values": {"formation_energy_eV_per_atom": -2.228, "energy_above_hull_meV_per_atom": 0, "band_gap_eV": 2.96, "gap_is_direct": true, "least_direct_gap_eV": 2.96, "density_g_per_cm3": 6.11, "volume_Å3_per_atom": 12.43, "magnetic_order": "antiferromagnetic", "kind_of_order_is_decided_in_this_method": true, "net_moment_μB_per_formula_unit": 0.0, "formation_energy_with_spin_orbit_eV_per_atom": -2.221, "band_gap_with_spin_orbit_eV": 2.96, "dimensions_of_bonding": 3, "is_polar": false, "nearest_neighbours_Å": {"Te–O": 1.92, "Ni–O": 2.08, "Sr–O": 2.53}, "neighbours": {"Sr": "12 O at 2.53 to 3.13 Å [distorted SrO₁₂ cuboctahedron]", "Ni": "6 O at 2.08 Å [NiO₆ octahedron]", "Te": "6 O at 1.92 Å [TeO₆ octahedron]", "O1": "1 Te at 1.92 Å, 1 Ni at 2.08 Å (Te–O–Ni 163°) and 4 Sr at 2.53 to 3.10 Å", "O2": "1 Te at 1.92 Å, 1 Ni at 2.08 Å (Te–O–Ni 164°) and 4 Sr at 2.57 to 3.12 Å", "O3": "1 Te at 1.92 Å, 1 Ni at 2.08 Å (Te–O–Ni 164°) and 4 Sr at 2.56 to 3.13 Å"}, "shortest_distances_of_other_pairs_Å": {"Sr–Ni": 3.35, "Sr–Te": 3.36, "Sr–Sr": 3.94}, "lowest_mixture_of_other_formulas": [{"formula": "Sr3TeO6", "space_group": "P-1", "share_of_atoms": 0.5, "formation_energy_eV_per_atom": -2.647, "structure_is_from": "the Materials Project"}, {"formula": "SrNi2TeO6", "space_group": "C2/m", "share_of_atoms": 0.5, "formation_energy_eV_per_atom": -1.751, "structure_is_from": "our own calculations"}], "energy_above_that_mixture_meV_per_atom": -29}, "measured": ["Measured on Sr2NiTeO6 (C2/m): band gap 3.71 eV (powder, 298 K, diffuse reflectance).", "Measured on Sr2NiTeO6 (C2/m): band gap 3.97 eV (powder, diffuse reflectance).", "Measured on Sr2NiTeO6 (monoclinic distorted perovskite, C2/m): density 6.15 g/cm³ (X-ray density, X-ray diffraction).", "Measured on Sr2NiTeO6 (C2/m): optical gap 3.97 eV (at room temperature, by diffuse reflectance, on a powder).", "Measured on Sr2NiTeO6 (C2/m): optical gap 3.71 eV (from a Tauc plot for direct transitions, at 298 K, by diffuse reflectance, on a powder).", "Measured on Sr2NiTeO6 (C2/m): volume 12.34 Å³/atom (diffraction).", "Measured on Sr2NiTeO6 (C2/m): volume 12.33 Å³/atom (diffraction)."], "structure": {"cell": {"a": 5.629, "b": 5.588, "c": 9.7, "beta": 125.41}, "sites": [["Sr", "4e", 0.2523, 0.0148, 0.7496], ["Ni", "2a", 0, 0, 0], ["Te", "2d", 0.5, 0, 0.5], ["O", "4e", 0.2061, 0.0045, 0.2597], ["O", "4e", 0.2688, 0.721, 0.0281], ["O", "4e", 0.3092, 0.2381, 0.0279]], "relaxed_in": "r²SCAN+U (U = 2.4 eV on Ni)", "before_relaxation": {"source": "a calculated one from the Alexandria database", "space_group": "P2_1/c", "cell": {"a": 5.684, "b": 5.652, "c": 9.811, "beta": 125.36}, "sites": [["Sr", "4e", 0.2532, 0.0202, 0.7495], ["Ni", "2a", 0, 0, 0], ["Te", "2d", 0.5, 0, 0.5], ["O", "4e", 0.2015, 0.0077, 0.2597], ["O", "4e", 0.2655, 0.7161, 0.0303], ["O", "4e", 0.3171, 0.233, 0.0307]]}}, "notes_on_the_results": {"notes": ["Through its 12 O, Sr shares faces with 6 Sr, 4 Ni and 4 Te, and corners with 12 Sr. Through its 6 O, Ni shares faces with 8 Sr, and corners with 6 Te. Through its 6 O, Te shares faces with 8 Sr, and corners with 6 Ni.", "Another structure of this formula, one from the Materials Project in space group C2/m, is level with the crystal, and has nearly the same volume.", "Occupations of the d shells' natural orbitals, out of 1 for each spin, with U = 2.4 eV on Ni: Ni, majority 1.00 × 3, 0.99 × 2 and minority 1.00 × 3, 0.13, 0.12."]}, "run_times": {"relaxation_and_ground_state": ["The learned potential PET-OMat, first guess at the structure, which DFT may not use (20 atoms): 8 s on 4 vCPUs (AMD EPYC).", "r²SCAN+U single point, 4 runs (20 atoms): from 10 s (36 k-points, light settings) to 23 s (36 k-points, spin-polarised) on 4 vCPUs (AMD EPYC), summing to 64 s.", "r²SCAN+U single point, 10 runs (spin-polarised): from 6 s (20 atoms, 36 k-points, light settings) to 71 s (40 atoms, 96 k-points) on 16 vCPUs (AMD EPYC), summing to 3.3 min.", "r²SCAN+U relaxation (20 atoms, 36 k-points, spin-polarised, 5 steps): 14 s on 16 vCPUs (AMD EPYC).", "r²SCAN+U single point with band energies, 3 runs (40 atoms, spin-polarised): from 29 s (18 k-points, bands at 13 k-points) to 1.7 min (96 k-points, bands at 92 k-points) on 16 vCPUs (AMD EPYC), summing to 3.2 min.", "r²SCAN+U+SOC single point with band energies (40 atoms, 18 k-points, bands at 13 k-points): 81 s on 16 vCPUs (AMD EPYC).", "Together these used 2.2 vCPU-hours."]}}